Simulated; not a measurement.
{"material": "amorphous Si₈₂Ti₁₂Na₆ oxide", "family": "silicate glasses and oxynitrides", "design": {"base": "Si", "second": "Ti", "second_percent": 12, "third": "Na", "third_percent": 6, "fourth": null, "fourth_percent": 0, "nitrogen": 0}, "nominal_atomic_percent": {"Na": 2.06, "O": 65.64, "Si": 28.18, "Ti": 4.12}, "method": "One cell of this glass, which learned potentials quenched from the melt and DFT then relaxed. One cell's values scatter about the glass's. Springs kept the hot anions from pairing. So fast a quench leaves more disorder than a real glass has, and the composition may really crystallise or unmix. VASP then calculated the cells in r²SCAN+rVV10 at one k-point, without spin. A cell counts as relaxed if no force is over 0.15 eV/Å. A learned potential proposes how the ions follow a strain or a field, and directions in which it slides are pinned. That can leave one cell's modulus a fifth too high. The moduli are Voigt's averages, an upper bound. Neighbours are counted within 1.32 times the cation's usual distance to its three nearest anions, and their means are over the cations. The mean bond length averages each kind of bond's median. The formation energy is from the elements' crystals and molecules, whose runs had their own cutoff and k-meshes, with no correction. The electrons' responses are plain r²SCAN's. The spectrum is of independent electrons on a finer mesh, with the empty bands raised by HSE06's shift. Tauc's line is fitted where α is 30,000 to 100,000 per cm, and no gap is given where it ends well below the cells' lowest transitions. The index is at 633 nm, from ε∞ in a finite field, with that spectrum's dispersion.", "check_against_measurements": {"summary": "Against measurements on dense films and bulk glasses of oxides and oxynitrides, this method's mean error, and its root-mean-square error in a change, were: density 1% low and 5% (45 cases); Young's modulus 18% low and 21% (29 cases); index 1% high and 3% (34 cases); dielectric constant κ 3% low and 37% (76 cases); Tauc gap 13% low and 23% (31 cases, and 1 with no value). Over amorphous materials of all sorts, they were 1% high and 2% for 50 bond lengths, and 1% high and 13% for 53 coordination numbers. No formation energy or thermal conductivity was compared.", "properties": {"density": {"bar": "met", "least_change_taken_as_resolved": "12%"}, "Young's modulus": {"bar": "missed, with an error in a change of 21% (23% among films), against a bar of 11% and 64% for predicting no change", "least_change_taken_as_resolved": "26%"}, "refractive index": {"bar": "missed, with an error in a change of 4.1% among films, against a bar of 3.5% and 19% for predicting no change", "least_change_taken_as_resolved": "7%"}, "dielectric constant κ": {"bar": "missed, with an error in a change of 37% (45% among films), against a bar of 15% and 90% for predicting no change", "least_change_taken_as_resolved": "45%"}, "Tauc gap": {"bar": "missed, with an error in a change of 23%, against a bar of 9% and 39% for predicting no change", "least_change_taken_as_resolved": "26%"}, "mean bond length": {"bar": "missed, with an error in a change of 2.7% among films, against a bar of 2% and 22% for predicting no change", "least_change_taken_as_resolved": "4%"}, "mean coordination number": {"bar": "missed, with an error in a change of 13% (15% among films), against a bar of 10% and 69% for predicting no change", "least_change_taken_as_resolved": "17%"}}}, "atoms_in_the_cell": {"Na": 2, "O": 65, "Si": 28, "Ti": 4}, "density_g_per_cm3": 2.398, "youngs_modulus_gpa": 69.027, "mean_coordination": 4.176, "mean_bond_length_angstrom": 1.716, "formation_energy_ev_per_atom": -2.982, "static_dielectric_constant": 4.856, "refractive_index": 1.548, "tauc_gap_ev": 4.847, "bulk_modulus_gpa": 35.6, "shear_modulus_gpa": 29.327, "electronic_dielectric_constant": 2.358, "hse06_gap_between_levels_at_gamma_ev": 4.881, "failures": [], "structure_from_the_learned_potential": {"cubic_cell_side_angstrom": 11.286, "positions_angstrom": {"Na": [[10.619, 5.544, 4.579], [1.197, 5.143, 11.065]], "O": [[1.03, 1.728, 3.793], [10.26, 2.112, 8.172], [1.311, 4.349, 3.55], [0.56, 10.4, 3.6], [6.597, 8.555, 10.589], [3.997, 9.794, 3.272], [5.741, 5.104, 9.297], [4.633, 4.245, 0.171], [10.581, 11.039, 1.292], [2.235, 7.026, 7.691], [9.842, 8.893, 2.455], [8.122, 5.348, 8.26], [4.839, 8.573, 1.144], [7.566, 0.394, 5.491], [2.601, 0.067, 5.048], [2.577, 2.915, 0.84], [9.925, 3.268, 10.499], [5.161, 4.472, 5.136], [3.044, 2.936, 5.001], [8.852, 6.633, 2.546], [1.72, 6.395, 5.145], [8.057, 2.013, 3.621], [6.648, 0.734, 7.956], [0.236, 8.21, 6.331], [6.74, 7.583, 8.014], [9.185, 7.367, 7.126], [9.372, 9.822, 6.092], [0.459, 6.77, 2.741], [7.884, 4.862, 10.841], [2.681, 5.392, 1.562], [8.597, 0.986, 9.852], [10.346, 5.418, 0.54], [7.665, 9.256, 4.171], [9.507, 7.639, 4.6], [0.53, 3.312, 5.835], [7.283, 3.021, 9.011], [4.436, 7.609, 9.219], [0.999, 10.046, 10.641], [1.855, 2.049, 8.067], [6.483, 10.712, 1.022], [2.955, 1.065, 10.244], [4.108, 3.069, 9.058], [2.277, 8.824, 1.308], [5.198, 10.507, 6.116], [2.84, 8.71, 5.836], [11.195, 7.967, 0.317], [3.403, 7.321, 3.141], [4.287, 3.609, 2.78], [8.844, 3.569, 1.631], [7.104, 4.364, 3.452], [6.043, 1.212, 10.479], [7.302, 5.902, 5.841], [0.257, 0.522, 5.978], [5.522, 1.94, 4.519], [4.35, 0.959, 1.193], [4.045, 0.668, 7.904], [1.702, 0.53, 1.118], [7.373, 8.4, 1.891], [9.42, 11.105, 3.739], [6.611, 2.204, 1.547], [11.203, 1.062, 10.406], [5.495, 9.844, 8.642], [3.107, 5.398, 9.575], [7.39, 3.205, 5.806], [2.018, 7.609, 10.224]], "Si": [[9.235, 4.298, 0.25], [3.252, 1.719, 8.808], [10.449, 10.373, 2.748], [1.747, 7.577, 6.233], [5.922, 0.928, 0.787], [3.629, 8.619, 2.207], [2.937, 1.364, 0.54], [7.132, 1.454, 9.314], [5.86, 8.367, 9.145], [1.08, 0.304, 4.576], [0.465, 0.02, 0.209], [7.601, 3.079, 2.514], [7.124, 1.836, 4.931], [5.367, 11.068, 7.621], [1.493, 3.112, 4.513], [4.391, 4.436, 9.861], [8.467, 10.468, 4.897], [6.786, 4.562, 5.076], [1.342, 8.607, 0.003], [6.361, 9.067, 0.866], [7.789, 6.584, 7.283], [9.928, 8.288, 6.012], [7.268, 4.577, 9.373], [2.98, 6.971, 9.112], [9.971, 1.844, 9.742], [4.486, 3.21, 4.345], [8.479, 8.154, 3.175], [3.571, 4.084, 1.405]], "Ti": [[0.377, 1.969, 7.058], [2.018, 6.107, 3.271], [10.381, 6.962, 1.603], [3.779, 10.022, 5.053]]}}, "structure_relaxed_by_dft": {"cubic_cell_side_angstrom": 11.264, "positions_angstrom": {"Na": [[10.545, 5.529, 4.463], [1.203, 5.114, 11.035]], "O": [[0.994, 1.724, 3.754], [10.223, 2.124, 8.15], [1.267, 4.347, 3.491], [0.553, 10.366, 3.602], [6.62, 8.531, 10.569], [4.006, 9.787, 3.226], [5.744, 5.115, 9.283], [4.63, 4.225, 0.163], [10.557, 10.996, 1.284], [2.275, 7.043, 7.654], [9.827, 8.856, 2.465], [8.133, 5.351, 8.278], [4.854, 8.504, 1.137], [7.53, 0.38, 5.489], [2.625, 0.101, 4.99], [2.561, 2.921, 0.843], [9.883, 3.252, 10.491], [5.131, 4.471, 5.135], [3.0, 2.946, 4.966], [8.855, 6.585, 2.581], [1.717, 6.369, 5.126], [8.043, 2.004, 3.645], [6.618, 0.766, 7.931], [0.254, 8.204, 6.322], [6.726, 7.579, 7.993], [9.181, 7.359, 7.134], [9.352, 9.809, 6.091], [0.462, 6.792, 2.72], [7.876, 4.88, 10.861], [2.679, 5.406, 1.54], [8.578, 0.96, 9.831], [10.356, 5.399, 0.556], [7.631, 9.207, 4.183], [9.495, 7.629, 4.612], [0.492, 3.31, 5.796], [7.28, 3.025, 9.042], [4.432, 7.614, 9.228], [1.02, 10.035, 10.612], [1.85, 2.075, 8.046], [6.466, 10.673, 1.044], [2.952, 1.075, 10.226], [4.124, 3.06, 9.021], [2.282, 8.792, 1.296], [5.207, 10.471, 6.1], [2.821, 8.716, 5.755], [11.156, 7.978, 0.312], [3.413, 7.297, 3.144], [4.284, 3.62, 2.77], [8.851, 3.557, 1.662], [7.094, 4.35, 3.468], [6.025, 1.19, 10.466], [7.286, 5.889, 5.856], [0.279, 0.516, 5.969], [5.484, 1.932, 4.513], [4.339, 0.965, 1.209], [4.017, 0.652, 7.877], [1.694, 0.532, 1.13], [7.39, 8.363, 1.89], [9.373, 11.069, 3.725], [6.618, 2.184, 1.553], [11.184, 1.062, 10.382], [5.504, 9.843, 8.642], [3.107, 5.386, 9.543], [7.338, 3.189, 5.825], [1.995, 7.577, 10.195]], "Si": [[9.226, 4.288, 0.277], [3.244, 1.72, 8.782], [10.422, 10.343, 2.747], [1.758, 7.569, 6.198], [5.911, 0.913, 0.8], [3.637, 8.583, 2.193], [2.929, 1.366, 0.546], [7.114, 1.451, 9.305], [5.862, 8.361, 9.135], [1.085, 0.31, 4.556], [0.465, 0.022, 0.208], [7.594, 3.066, 2.527], [7.085, 1.823, 4.94], [5.354, 11.051, 7.602], [1.45, 3.116, 4.471], [4.394, 4.426, 9.83], [8.431, 10.434, 4.896], [6.759, 4.554, 5.089], [1.34, 8.59, 11.258], [6.369, 9.027, 0.869], [7.787, 6.576, 7.288], [9.923, 8.279, 6.022], [7.268, 4.585, 9.386], [2.984, 6.962, 9.091], [9.944, 1.835, 9.719], [4.455, 3.21, 4.337], [8.471, 8.114, 3.196], [3.565, 4.089, 1.396]], "Ti": [[0.367, 1.977, 7.038], [2.015, 6.101, 3.256], [10.354, 6.96, 1.588], [3.791, 10.024, 5.009]]}}, "run_times": ["melt and quench on the learned potential PET-MAD-S 1.6 (with VASP's single points, to correct its pressure), 6 runs (99 atoms): 5,600 to 7,815 s each on 4 vCPUs (AMD EPYC).", "r²SCAN+rVV10 relaxation in VASP, 6 runs (99 atoms): 497 to 1,166 s each on 16 vCPUs (AMD EPYC, Intel Xeon).", "r²SCAN response to a field in VASP, 4 runs (99 atoms): 1,137 to 2,164 s each on 16 vCPUs (AMD EPYC, Intel Xeon).", "r²SCAN response to a field in VASP (again, by damped steps, as the Born charges had missed their sum rule), 2 runs (99 atoms): 1,230 to 1,497 s each on 16 vCPUs (Intel Xeon).", "r²SCAN+rVV10 force constants in VASP, 4 runs (99 atoms): 838 to 1,392 s each on 16 vCPUs (AMD EPYC, Intel Xeon).", "r²SCAN+rVV10 elastic constants in VASP, 6 runs (99 atoms): 1,364 to 3,191 s each on 16 vCPUs (AMD EPYC, Intel Xeon).", "HSE06 levels in VASP, 4 runs (99 atoms): 150 to 216 s each on 16 vCPUs (AMD EPYC).", "r²SCAN optical spectrum in VASP, 4 runs (99 atoms): 341 to 1,078 s each on 16 vCPUs (AMD EPYC, Intel Xeon)."]}